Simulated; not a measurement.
{"formula": "In2S3", "space_group": "R-3c", "property": "point defect", "of": {"defect": "interstitial H"}, "method": {"name": "HSE06 supercell at one k-point, with the atoms held where r²SCAN left them after a search in PBEsol, and corrected for its size", "program": "VASP 6.6.1, with our DFT code for the band gap and the permittivities, and pydefect 0.10.1 for the correction", "known_error": "Hydrogen's levels were 0.09 eV from measured ones on average in eight semiconductors."}, "notes": ["Charges from +1 to −1 were calculated, in a supercell of 50 atoms whose images lie 9.6 Å apart. There, at one mean-value k-point, away from Γ, VASP relaxed ten defect structures with PBEsol, and then, with r²SCAN, the best at each charge that the defect held. A relaxation stops, often at its first step in the second functional, once it is predicted to gain under 4 meV more in the first or 8 meV in the second, and that gain is counted. One that runs out of steps may have up to 50 meV left. The size correction (after Kumagai and Oba) uses a static permittivity of 17 to 22 by axis.", "Only the nearest neighbours are listed, so longer bonds may be left out.", "A shallow level's depth isn't the hybrid's own, since the model takes its mass and permittivity from the study in r²SCAN.", "The remaining notes are on the crystal's structure and ground state.", "The measured crystal that matches it was made under high pressure, and may be only metastable at normal pressure.", "A real form can lie above another if it is made at high pressure or temperature. DFT can also misrank two forms, as r²SCAN puts rutile above anatase, and hcp Co above bcc."], "structure": {"cell": {"a": 6.6, "c": 17.729}, "sites": [["In", "12c", 0, 0, 0.1456], ["S", "18e", 0.2996, 0, 0.25]], "relaxed_in": "r²SCAN", "starting_structure": "a measured one from the Crystallography Open Database"}, "values": {"host_band_gap_eV": 1.39, "stable_charges": [1, 0], "transition_levels": [{"charges": "+1/0", "above_valence_band_eV": 1.39, "below_conduction_band_eV": 0.0, "kind": "shallow donor"}]}, "ground_state": {"method": "r²SCAN", "program": "our DFT code", "energy_above_hull_meV_per_atom": 21, "magnetic_order": "none"}, "notes_on_the_results": {"notes": ["VASP then ran HSE06 on two of the defect's structures and on the perfect cell, with the atoms held. Those are the states that were stable in r²SCAN or might become so, and the hybrid hasn't tested any other charge. The valence-band top is the perfect cell's highest level, moved by r²SCAN's step from its k-point to the true top, and the gap of 1.4 eV is HSE06's by our DFT code.", "As the Fermi level rises through the gap, the defect's charge goes from +1 to 0. (+1/0) is shallow: no deeper state of its electron was found, and a hydrogen-like model with a calculated band mass of 0.12 free-electron masses binds it by under 0.01 eV. No negative state was found to be stable in the gap.", "Counting from the valence-band top, the study from r²SCAN's energies, in the same gap, has (+1/0) shallow, under 0.01 eV from the conduction-band bottom by a hydrogen-like model.", "At a charge of +1, it has 1 S at 1.36 Å.", "The remaining notes are on the crystal's structure and ground state.", "The crystal lies 21 meV per atom above another structure of this formula, a measured one (COD 4000813) in space group I4_1/amd.", "At its size, the gap in r²SCAN is typically 20 to 40% too narrow, by our tests, and can be under half the real one."]}, "run_times": {"this_property": ["Our DFT code, r²SCAN single point (10 atoms, 50 k-points): 3 s on 4 vCPUs (AMD EPYC 9R45).", "Our DFT code, HSE06 single point with band energies (10 atoms, 4×4×4 k-mesh, bands at 2 k-points): 26 s on 16 vCPUs (AMD EPYC).", "Our DFT code, r²SCAN single point with band energies (10 atoms, 108 k-points, bands at 4 k-points): 4 s on 4 vCPUs (AMD EPYC 9R45).", "Our DFT code, r²SCAN DFPT Γ-point phonons, permittivity and Born charges with their ground state (10 atoms, 100 k-points, 8×8×8 k-mesh for the density and further k-points of its own for the field's response): 2.5 min on 4 vCPUs (Intel Xeon 6975P-C).", "pydefect, finite-size charge corrections, 14 runs: 2 to 3 s each on 4 vCPUs (AMD EPYC), summing to 33 s.", "Its runs, timed or not, include those on the perfect crystal, and the semilocal search for the defect's structures."]}}